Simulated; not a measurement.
{"formula": "C10H10Cl2N2Pd", "space_group": "C2/c", "property": "electric field gradients and quadrupole couplings", "method": {"name": "r²SCAN+rVV10", "program": "dft", "known_error": "In our tests on 74 crystals, 83 quadrupole couplings of various elements lay typically 10% from the measured ones, and within 25% four times in five, though small ones can be far off."}, "notes": ["The gradients are for atoms at rest. Vzz is the tensor's principal value of largest size. A coupling is the size of eQVzz/h, for the isotope's tabulated quadrupole moment Q (Stone, IAEA, INDC(NDS)-0833, 2021). A site's number counts its element's sites in the structure's order.", "Our tests had no ²H, and no ¹⁴N in a molecule. Where water or a CH₃, NH₃ or NH₄ group turns, a measured coupling is an average, and can be far smaller.", "The remaining notes are on the crystal's structure and ground state.", "In a crystal of molecules, the gap in r²SCAN+rVV10 was typically 35 to 45% narrower than by G₀W₀ in our tests."], "caution": "Some of these results are doubtful; see the notes after them.", "structure": {"cell": {"a": 8.749, "b": 15.326, "c": 8.228, "beta": 93.43}, "sites": [["N", "4e", 0, 0.0056, 0.25], ["N", "4e", 0, 0.7415, 0.25], ["H", "4e", 0, 0.2569, 0.25], ["H", "4e", 0, 0.4905, 0.25], ["H", "8f", 0.1101, 0.4251, 0.5223], ["H", "8f", 0.109, 0.264, 0.5342], ["H", "8f", 0.1769, 0.173, 0.0788], ["H", "8f", 0.1682, 0.0115, 0.0842], ["Pd", "4e", 0, 0.8732, 0.25], ["C", "4e", 0, 0.1863, 0.25], ["C", "4e", 0, 0.5611, 0.25], ["C", "8f", 0.0602, 0.3026, 0.6282], ["C", "8f", 0.0608, 0.3928, 0.6238], ["C", "8f", 0.0942, 0.05, 0.1567], ["C", "8f", 0.0977, 0.1402, 0.1546], ["Cl", "8f", 0.235, 0.371, 0.23]], "relaxed_in": "r²SCAN+rVV10", "starting_structure": "a measured one from the Crystallography Open Database"}, "values": {"sites": {"N1": {"Vzz_1e21_V_per_m2": -4.01, "asymmetry": 0.07, "isotope": "14N", "quadrupole_coupling_size_MHz": 1.98, "highest_NQR_line_MHz": 1.52}, "N2": {"Vzz_1e21_V_per_m2": -3.94, "asymmetry": 0.1, "isotope": "14N", "quadrupole_coupling_size_MHz": 1.95, "highest_NQR_line_MHz": 1.51}, "H1": {"Vzz_1e21_V_per_m2": 2.8, "asymmetry": 0.04, "isotope": "2H", "quadrupole_coupling_size_MHz": 0.194, "highest_NQR_line_MHz": 0.147}, "H2": {"Vzz_1e21_V_per_m2": 2.81, "asymmetry": 0.05, "isotope": "2H", "quadrupole_coupling_size_MHz": 0.194, "highest_NQR_line_MHz": 0.148}, "H3": {"Vzz_1e21_V_per_m2": 2.85, "asymmetry": 0.04, "isotope": "2H", "quadrupole_coupling_size_MHz": 0.197, "highest_NQR_line_MHz": 0.15}, "H4": {"Vzz_1e21_V_per_m2": 2.83, "asymmetry": 0.07, "isotope": "2H", "quadrupole_coupling_size_MHz": 0.196, "highest_NQR_line_MHz": 0.15}, "H5": {"Vzz_1e21_V_per_m2": 2.83, "asymmetry": 0.05, "isotope": "2H", "quadrupole_coupling_size_MHz": 0.195, "highest_NQR_line_MHz": 0.149}, "H6": {"Vzz_1e21_V_per_m2": 2.85, "asymmetry": 0.07, "isotope": "2H", "quadrupole_coupling_size_MHz": 0.197, "highest_NQR_line_MHz": 0.151}, "Pd": {"Vzz_1e21_V_per_m2": null}, "C1": {"Vzz_1e21_V_per_m2": 4.08, "asymmetry": 0.06}, "C2": {"Vzz_1e21_V_per_m2": 4.1, "asymmetry": 0.07}, "C3": {"Vzz_1e21_V_per_m2": -2.88, "asymmetry": 0.91}, "C4": {"Vzz_1e21_V_per_m2": 3.13, "asymmetry": 0.11}, "C5": {"Vzz_1e21_V_per_m2": -2.95, "asymmetry": 0.91}, "C6": {"Vzz_1e21_V_per_m2": 3.22, "asymmetry": 0.12}, "Cl": {"Vzz_1e21_V_per_m2": 18.3, "asymmetry": 0.15, "Vzz_axis": "along a (towards a neighbouring Pd)", "isotope": "35Cl", "quadrupole_coupling_size_MHz": 36.2, "highest_NQR_line_MHz": 18.2}}}, "ground_state": {"method": "r²SCAN+rVV10", "program": "dft", "energy_above_hull_meV_per_atom": 236, "magnetic_order": "none"}, "notes_on_the_results": {"notes": ["In 10²¹ V/m², Vzz comes out as −11.0 (asymmetry 0.08) at Pd. That isn't given as a value, since it's what is left of large parts that cancel, on which our codes have disagreed.", "By Löwdin's projections, Cl's p orbital along the axis of Vzz holds 1.65 electrons, and the two across it 1.96 each on average. These counts move charge from anions to cations, so they compare only between sites with like neighbours, and to about 0.03 electron. In our tests such counts followed large changes of a gradient, but not always those of about 10%.", "Where the asymmetry is near 1, Vzz's sign and axis say little.", "The remaining notes are on the crystal's structure and ground state.", "Its volume ends 6% smaller than in the measured structure from which it began. The calculation leaves out thermal and zero-point expansion."]}, "run_times": {"this_property": ["r²SCAN+rVV10 single point with electric field gradients (50 atoms, 80 k-points): 24 s on 16 vCPUs (Intel Xeon).", "r²SCAN+rVV10 single point (50 atoms, 80 k-points): 30 s on 16 vCPUs (Intel Xeon).", "Together these used 14 vCPU-minutes."]}}